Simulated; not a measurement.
{"formula": "Nb3PdC", "space_group": "Cmcm", "property": "electric field gradients and quadrupole couplings", "method": {"name": "r²SCAN", "program": "our DFT code", "known_error": "In our tests on 74 crystals, 83 quadrupole couplings of various elements lay typically 10% from the measured ones, and within 25% four times in five, though small ones can be far off."}, "notes": ["The gradients are for atoms at rest. Vzz is the tensor's principal value of largest size. A coupling is the size of eQVzz/h, for the isotope's tabulated quadrupole moment Q (Stone, IAEA, INDC(NDS)-0833, 2021). A site's number counts its element's sites in the structure's order.", "The gradient at Pd is what is left of large parts that cancel. In our repeats of gradients over 0.3 × 10²¹ V/m² that passed our other checks, our DFT code's and VASP's sizes differed by over a quarter at 3 of 36 sites of Pd and 12 of 55 of Pt."], "caution": "Some of these results are doubtful; see the notes after them.", "structure": {"cell": {"a": 3.163, "b": 11.031, "c": 8.685}, "sites": [["Nb", "4c", 0, 0.0405, 0.25], ["Nb", "8f", 0, 0.372, 0.0477], ["Pd", "4c", 0, 0.7449, 0.25], ["C", "4a", 0, 0, 0]], "relaxed_in": "r²SCAN", "starting_structure": "a calculated one from the Alexandria database"}, "values": {"sites": {"Nb1": {"Vzz_1e21_V_per_m2": -11.5, "asymmetry": 0.4, "Vzz_axis": "along c (towards a neighbouring C)", "isotope": "93Nb", "quadrupole_coupling_size_MHz": 88.7, "highest_NQR_line_MHz": 14.6}, "Nb2": {"Vzz_1e21_V_per_m2": 7.83, "asymmetry": 0.29, "Vzz_axis": "at 87° to its shortest bond (to C)", "isotope": "93Nb", "quadrupole_coupling_size_MHz": 60.6, "highest_NQR_line_MHz": 10.0}, "Pd": {"Vzz_1e21_V_per_m2": -8.83, "asymmetry": 0.87, "isotope": "105Pd", "quadrupole_coupling_size_MHz": 141, "highest_NQR_line_MHz": 38.0}, "C": {"Vzz_1e21_V_per_m2": 0.34, "asymmetry": 0.21}}}, "ground_state": {"method": "r²SCAN", "program": "our DFT code", "energy_above_hull_meV_per_atom": 87, "magnetic_order": "none"}, "notes_on_the_results": {"notes": ["By Löwdin's projections, Nb1's d orbitals hold 4.13 electrons, and dxy + dx²−y² − (dxz + dyz)/2 − dz² is −0.01, with z along the axis of Vzz; Nb2's d orbitals hold 4.12 electrons, and dxy + dx²−y² − (dxz + dyz)/2 − dz² is 0.00, with z along the axis of Vzz. These counts move charge from anions to cations, so they compare only between sites with like neighbours, and to about 0.03 electron. A positive imbalance makes Vzz more positive, but uneven p orbitals, which aren't counted, often outweigh it.", "At Pd and C, a coarser mesh of k-points may change the gradient by up to a quarter, or by 0.04 × 10²¹ V/m² where it is small.", "Where the asymmetry is near 1, Vzz's sign and axis say little."]}, "run_times": {"this_property": ["Our DFT code, r²SCAN single point with electric field gradients, 2 runs (10 atoms): 11 s (1,280 k-points) and 19 s (2,880 k-points) on 16 vCPUs (AMD EPYC).", "Our DFT code, r²SCAN single point (10 atoms, 648 k-points): 20 s on 4 vCPUs (AMD EPYC).", "Together these used 9.3 vCPU-minutes."]}}